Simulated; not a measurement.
{"defect": "a vacancy of Si", "place": "8.4 Å into the Si from interface 1, Si(110) under nitrided SiO₂", "stack": "nitrided SiO₂ on Si(110)", "series": ["the vacancy at site 66 in a stack of nitrided SiO₂ on Si(110), and in stacks of the same bonding, by the channel's share of Ge"], "model": "The clean cell has 235 atoms and is 10.9 × 11.5 Å in the plane. It repeats 19 Å of Si and 13 Å of amorphous SiO₂, with no vacuum. In the plane the Si has r²SCAN's lattice constant (a = 5.444 Å). The film is one small, fully bonded network of about 2.3 g/cm³, which stands in for the glass. It has five N atoms near interface 1 and three near interface 2, but its band edges and permittivity are taken as the pure oxide's. The channel's atoms with one, two and three bonds to O or N number 11, 0 and 0 at interface 1, and 10, 0 and 1 at interface 2. The cell is one of 48 networks that were annealed by switching bonds under a model of springs, with four H atoms on chosen sorts of site. The learned potential PET-MAD relaxed the lowest, and r²SCAN chose among eight for a low energy, a clean gap, a small field in the channel and a usual density. The cell was aged until 47 anneals and pushes with PET-MAD proposed nothing that r²SCAN put 0.01 eV lower. r²SCAN then relaxed its atoms and its period. A real interface has many local structures, and this is only one.", "method": "Plane-wave PAW DFT in our DFT code, with waves that fade out about a cutoff of 510 eV and end at 561, the one k-point (¼, ¼, ¼) and 0.01 eV of Gaussian smearing. The meta-GGA r²SCAN and the screened hybrid HSE06 each relaxed all the atoms, at a fixed lattice. The learned potential PET-MAD, which knows no charge, relaxed 64 starts near this site and proposed 30 forms. Rough neutral single points, and then the relaxed states' orbitals, suggested which charges could be stable with the Fermi level between about -0.2 and 1.4 eV on HSE06's scale below. No charge past ±4 was tried, nor past ±2 in a cell that differs from the clean one only by an O atom or an added H. r²SCAN relaxed the likeliest forms, and some that were built by rule, with the charge +4, +3, +2, +1, 0, −1, −2, −3 or −4. In each charge that it held, it also relaxed any new form among the lowest two that another learned potential found from those forms and 32 or more distortions. That search had two rounds, whose starts and forms are counted together, repeats included. The second had more and other distortions, and handed up to twice as many forms to r²SCAN. HSE06 relaxed the lowest of them and further starts, with the charge +2, +1, 0, −1, −2, −3 or −4. Each charge's lowest state was then solved again, in every functional, with a free spin and a search for lower electronic states. A charge counts only if it stays at the defect. Its periodic images are removed by this study's own solution of Komsa and Pasquarello's model, with a Gaussian charge and a fitted dipole between layers of calculated permittivity, lined up at the far atoms. As a check, HSE06 relaxed each state again in a cell of twice the area, without that search. A layer's band edges are calculated apart, in the same functional on a k-mesh, and lined up by the potential at its inner atoms. They are the bulk material's, and lack a thin layer's confinement, though a monolayer's are those of the lone sheet. A crystal's have r²SCAN's shift from spin–orbit coupling, which nothing else has, and a glass's lie in the tails of its bands. No energy has vibrations or temperature.", "known_errors": "Against 10 measured levels of dangling bonds at Si and SiC under SiO₂, HSE06 was 0.58 eV off on average (28% of the gap). That failed our check, as it did no better between like cases than predicting no change. On Si its +1/0 levels were on average 0.31 eV too low (28%), and its 0/−1 levels 0.13 eV too high (12%). On SiC those of a C adatom over a second-layer C, which may not be the measured centre, were 2.01 eV too high (62%). Against 46 measured levels of main-group defects in bulk crystals, placed in the middle of such stacks' channels, HSE06 gave a value for 43, and was 0.13 eV off on average (7% of the gap). That missed our marks, but beat predicting no change between like cases. Against 24 measured levels of transition metals placed likewise, HSE06 was 0.18 eV off on average (13% of the gap). That passed our check. Against 9 measured levels in insulators, which are less surely assigned, HSE06 gave a value for 7, and was 0.54 eV off on average (8% of the insulator's calculated gap), mostly too low. That missed our marks, but beat predicting no change between like cases. Against 36 measured valence offsets at insulators, HSE06 was 0.73 eV off on average (36% of their size), mostly too low. That missed our marks, but beat predicting no change between like cases. HSE06's isotropic hyperfine couplings were a median of 22% from 9 measured ones. That missed our marks, but beat predicting no change between like cases. A 4×4 k-mesh moved r²SCAN's formation energies of seven defects by up to 0.03 eV (about 1%) in a stack on Si that is 12 Å wide, and a Si vacancy's by 0.18 eV (about 5%) in one of 11 Å. The search for forms had one round unless the method says two, and it can miss a lower one, above all in a glass. After one round, a harder search put some charge over 0.1 eV lower in r²SCAN in 18 of 70 random defects, by 0.55 eV on average (19% of those formation energies) and up to 1.3. After two, a third round did so in 8 of 50 others, by 0.47 eV on average (23% of those formation energies) and up to 1.0. A state with fewer than two unpaired electrons had our DFT code's light search for lower electronic states, and its standard one lowered none of 180 such states. In 139 defects, VASP's r²SCAN levels on the same structures differed by 0.02 eV on average (0.8% of the first layer's HSE06 gap).", "notes": ["In r²SCAN charge −4 lies 0.12 eV lower, by its relaxation alone, once the defect has moved to a site nearby, which isn't counted here.", "In charge −1 the atoms ended in different forms in HSE06 and r²SCAN, so part of their difference is one of structure.", "At a level outside the gap of Si, one of the two charges would in time give its carrier to those bands. It stays at the defect here, since this thin cell's gap is wider or its own atoms hold it."], "conventions": "Edges, levels and orbitals count from each functional's own valence edge of Si, where that layer comes nearest to the defect. A formation energy has the Fermi level there, and exchanges atoms with Si. A solid element has its r²SCAN structure, a dense k-mesh, and no spin unless it's Cr, Mn, Fe, Co or Ni. Atoms keep their numbers in the clean stack. The near atoms' places count from the defect's centre, with z across the layers. Each is at its periodic image nearest that, so a bond may cross the cell's edge. An IAO charge is an atom's charge in our DFT code's intrinsic atomic orbitals. A distortion includes any shift of whole layers against each other, which so small a cell can exaggerate.", "the_site_in_the_clean_stack_in_HSE06": {"atoms": [{"atom": "Si66", "bonds_angstrom": ["Si 2.353", "Si 2.356", "Si 2.356", "Si 2.358"], "bond_angles_degrees": [108.7, 108.9, 109.4, 109.7, 110.0, 110.1], "iao_charge": 0.0}], "distances_between_its_neighbours_angstrom": [3.83, 3.83, 3.85, 3.85, 3.86, 3.86]}, "band_edges_eV": {"HSE06": {"Si": {"valence": 0.0, "conduction": 1.13}, "amorphous SiO₂": {"valence": -3.47, "conduction": 4.0}}, "HISS": {"Si": {"valence": 0.0, "conduction": 1.41}, "amorphous SiO₂": {"valence": -3.93, "conduction": 4.61}}, "TASK": {"Si": {"valence": 0.0, "conduction": 1.0}, "amorphous SiO₂": {"valence": -3.27, "conduction": 5.23}}, "r²SCAN": {"Si": {"valence": 0.0, "conduction": 0.76}, "amorphous SiO₂": {"valence": -2.9, "conduction": 3.46}}, "G₀W₀ from HSE06, in the bulk crystal, on HSE06's scale, with no like correction to the defect's levels": {"known_error": "G₀W₀'s edges aren't shown to be better than the hybrids'. It has no vertex terms or vibrations, its gap of Si is 1.41 eV, or 26% over the 1.12 measured at room temperature, and a start from r²SCAN made seven crystals' gaps 6 to 15% narrower.", "Si": {"valence": -0.55, "conduction": 0.86}}}, "lowest held charges as the Fermi level rises through the gap of Si": {"HSE06": ["+1", "0", "−1", "−2"], "HISS": ["+2", "+1", "0", "−1", "−2"], "TASK": ["0", "−1", "−2"], "r²SCAN": ["0", "−1", "−2"]}, "charge_transition_levels": [{"charges": "+2/+1", "eV": {"HSE06": -0.08, "HISS": 0.07, "TASK": -0.37, "r²SCAN": -0.23}, "against Si": {"under the valence edge": ["HSE06", "TASK", "r²SCAN"], "in the gap": ["HISS"]}, "in_HSE06": {"both_charges_can_be_the_lowest": true, "from the edges of Si, eV": {"over_valence": -0.08, "under_conduction": 1.2}, "from the edges of amorphous SiO₂, eV": {"over_valence": 3.4, "under_conduction": 4.08}, "at the fixed atoms of charge +2": {"vertical_level_eV": 0.07, "relaxation_energy_eV": 0.15}, "at the fixed atoms of charge +1": {"vertical_level_eV": -0.3, "relaxation_energy_eV": 0.23}, "eV in a cell of twice the area": -0.04}}, {"charges": "+1/0", "eV": {"HSE06": 0.08, "HISS": 0.4, "TASK": -0.15, "r²SCAN": -0.01}, "against Si": {"in the gap": ["HSE06", "HISS"], "under the valence edge": ["TASK", "r²SCAN"]}, "in_HSE06": {"both_charges_can_be_the_lowest": true, "mass_weighted_distortion_angstrom_root_u": 8.7, "from the edges of Si, eV": {"over_valence": 0.08, "under_conduction": 1.05}, "from the edges of amorphous SiO₂, eV": {"over_valence": 3.55, "under_conduction": 3.92}, "at the fixed atoms of charge +1": {"vertical_level_eV": 0.31, "relaxation_energy_eV": 0.23}, "at the fixed atoms of charge 0": {"vertical_level_eV": -0.27, "relaxation_energy_eV": 0.35}, "eV in a cell of twice the area": 0.0}}, {"charges": "0/−1", "eV": {"HSE06": 0.77, "HISS": 0.96, "TASK": 0.61, "r²SCAN": 0.5}, "against Si": {"in the gap": ["HSE06", "HISS", "TASK", "r²SCAN"]}, "in_HSE06": {"both_charges_can_be_the_lowest": true, "from the edges of Si, eV": {"over_valence": 0.77, "under_conduction": 0.35}, "from the edges of amorphous SiO₂, eV": {"over_valence": 4.24, "under_conduction": 3.23}, "at the fixed atoms of charge 0": {"vertical_level_eV": 0.98, "relaxation_energy_eV": 0.21}, "at the fixed atoms of charge −1": {"vertical_level_eV": 0.59, "relaxation_energy_eV": 0.18}, "eV in a cell of twice the area": 0.73}}, {"charges": "−1/−2", "eV": {"HSE06": 0.83, "HISS": 1.17, "TASK": 0.62, "r²SCAN": 0.66}, "against Si": {"in the gap": ["HSE06", "HISS", "TASK", "r²SCAN"]}, "in_HSE06": {"both_charges_can_be_the_lowest": true, "mass_weighted_distortion_angstrom_root_u": 6.7, "note": "The two charges differ in their bonds, so the distortion and any relaxation energy include that rebonding, which may have a barrier.", "from the edges of Si, eV": {"over_valence": 0.83, "under_conduction": 0.3}, "from the edges of amorphous SiO₂, eV": {"over_valence": 4.3, "under_conduction": 3.17}, "at the fixed atoms of charge −1": {"vertical_level_eV": 1.27, "relaxation_energy_eV": 0.44}, "at the fixed atoms of charge −2": {"vertical_level_eV": 0.72, "relaxation_energy_eV": 0.11}, "eV in a cell of twice the area": 0.87}}], "U = E(q+1) + E(q−1) − 2E(q), in eV, by q": {"+1": {"HSE06": 0.16, "HISS": 0.33, "TASK": 0.22, "r²SCAN": 0.22}, "0": {"HSE06": 0.69, "HISS": 0.56, "TASK": 0.76, "r²SCAN": 0.51}, "−1": {"HSE06": 0.06, "HISS": 0.22, "TASK": 0.0, "r²SCAN": 0.16}, "−2": {"r²SCAN": 0.68}}, "charge_states": [{"charge": "+2", "formation_energy_eV": {"HSE06": 4.13, "HISS": 4.24, "r²SCAN": 4.22}, "in_HSE06": {"net_spin_moment_mu_B": 0, "atoms": [{"atom": "Si78", "bonds_angstrom": {"Si87": 2.337, "Si75": 2.352, "Si79": 2.357}, "bond_angles_degrees": [111.5, 111.6, 112.1], "iao_charge": 0.06, "iao_charge_in_the_clean_stack": 0.0}, {"atom": "Si68", "bonds_angstrom": {"Si60": 2.343, "Si76": 2.344, "Si67": 2.354}, "bond_angles_degrees": [110.9, 111.7, 111.9], "iao_charge": 0.05, "iao_charge_in_the_clean_stack": 0.0}, {"atom": "Si72", "bonds_angstrom": {"Si82": 2.321, "Si50": 2.329, "Si62": 2.345}, "bond_angles_degrees": [111.3, 111.6, 113.4], "iao_charge": 0.05, "iao_charge_in_the_clean_stack": 0.0}, {"atom": "Si55", "bonds_angstrom": {"Si49": 2.34, "Si57": 2.343, "Si39": 2.348}, "bond_angles_degrees": [112.9, 112.9, 113.0], "iao_charge": 0.08, "iao_charge_in_the_clean_stack": 0.0}], "distances_across_the_defect_angstrom": {"Si78–Si68": 3.9, "Si78–Si72": 3.96, "Si68–Si72": 3.98, "Si68–Si55": 3.99, "Si78–Si55": 4.0, "Si72–Si55": 4.05}, "largest_move_of_a_host_atom_angstrom": {"within 5 Å": 0.12, "beyond": 0.03}, "localised_orbitals": [{"eV": 0.09, "spin": "both", "filling": 0.0, "share_on_the_near_atoms": 0.66, "largest_shares": {"Si68": 0.2, "Si72": 0.12, "Si55": 0.09, "Si78": 0.07}}, {"eV": 0.25, "spin": "both", "filling": 0.0, "share_on_the_near_atoms": 0.65, "largest_shares": {"Si55": 0.23, "Si78": 0.22, "Si39": 0.04, "Si87": 0.04}}, {"eV": 0.37, "spin": "both", "filling": 0.0, "share_on_the_near_atoms": 0.68, "largest_shares": {"Si72": 0.21, "Si68": 0.15, "Si78": 0.07, "Si55": 0.05}}], "included_correction_for_periodic_images_eV": 0.09, "near_atoms_angstrom": {"Si78": [-1.38, 0.02, 1.98], "Si68": [1.37, 1.98, 0.04], "Si72": [1.42, -2.0, 0.04], "Si55": [-1.43, 0.01, -2.02], "Si87": [0.09, 0.01, 3.79], "Si60": [2.69, 1.88, -1.9], "Si49": [-2.7, -1.94, -1.85], "Si50": [2.72, -1.89, -1.89], "Si79": [-2.69, -1.94, 1.92], "Si76": [2.71, 1.91, 1.96], "Si67": [-0.05, 3.85, 0.03], "Si62": [-0.02, -3.85, 0.09], "Si57": [-2.72, 1.96, -1.9], "Si75": [-2.71, 1.96, 1.93], "Si82": [2.73, -1.91, 1.95], "Si39": [0.03, 0.0, -3.86], "Si48": [1.36, 1.94, -3.82]}}, "change of HSE06's formation energy in a cell of twice the area, eV": 0.1}, {"charge": "+1", "formation_energy_eV": {"HSE06": 4.06, "HISS": 4.31, "r²SCAN": 3.99}, "in_HSE06": {"net_spin_moment_mu_B": 1, "atoms": [{"atom": "Si78", "bonds_angstrom": {"Si79": 2.376, "Si75": 2.392, "Si87": 2.445}, "bond_angles_degrees": [100.7, 101.9, 107.1], "iao_charge": -0.01, "iao_charge_in_the_clean_stack": 0.0}, {"atom": "Si68", "bonds_angstrom": {"Si76": 2.326, "Si60": 2.328, "Si67": 2.343}, "bond_angles_degrees": [110.1, 111.2, 111.4], "iao_charge": -0.04, "iao_charge_in_the_clean_stack": 0.0}, {"atom": "Si72", "bonds_angstrom": {"Si82": 2.311, "Si50": 2.317, "Si62": 2.32}, "bond_angles_degrees": [112.4, 113.8, 116.1], "iao_charge": 0.11, "iao_charge_in_the_clean_stack": 0.0}, {"atom": "Si55", "bonds_angstrom": {"Si49": 2.36, "Si57": 2.384, "Si39": 2.467}, "bond_angles_degrees": [100.9, 102.5, 108.0], "iao_charge": -0.01, "iao_charge_in_the_clean_stack": 0.0}], "distances_across_the_defect_angstrom": {"Si78–Si55": 3.08, "Si78–Si68": 3.7, "Si68–Si55": 3.75, "Si78–Si72": 3.79, "Si72–Si55": 3.83, "Si68–Si72": 4.09}, "largest_move_of_a_host_atom_angstrom": {"within 5 Å": 0.39, "beyond": 0.15}, "hirshfeld_spins": {"Si68": 0.43}, "hyperfine_couplings_MHz": [{"atom": "Si68", "isotope": "Si-29", "isotropic": -268.9, "principal_values": [-379.3, -214.3, -213.3]}, {"atom": "Si55", "isotope": "Si-29", "isotropic": -49.5, "principal_values": [-58.1, -45.9, -44.3]}, {"atom": "Si78", "isotope": "Si-29", "isotropic": -46.0, "principal_values": [-52.4, -43.6, -41.9]}, {"atom": "Si72", "isotope": "Si-29", "isotropic": -18.2, "principal_values": [-27.5, -15.6, -11.5]}], "localised_orbitals": [{"eV": -0.34, "spin": "up", "filling": 1.0, "share_on_the_near_atoms": 0.56, "largest_shares": {"Si68": 0.26, "Si55": 0.04, "Si78": 0.04}}, {"eV": 0.35, "spin": "down", "filling": 0.0, "share_on_the_near_atoms": 0.62, "largest_shares": {"Si72": 0.27, "Si68": 0.07, "Si78": 0.04, "Si55": 0.04}}, {"eV": 0.47, "spin": "up", "filling": 0.0, "share_on_the_near_atoms": 0.65, "largest_shares": {"Si72": 0.33, "Si68": 0.06}}, {"eV": 0.65, "spin": "up", "filling": 0.0, "share_on_the_near_atoms": 0.65, "largest_shares": {"Si55": 0.21, "Si78": 0.2, "Si39": 0.06, "Si87": 0.06}}], "included_correction_for_periodic_images_eV": 0.02, "near_atoms_angstrom": {"Si78": [-1.32, -0.01, 1.53], "Si55": [-1.34, -0.02, -1.55], "Si68": [1.4, 1.99, 0.03], "Si72": [1.47, -2.1, 0.03], "Si87": [0.03, 0.01, 3.57], "Si39": [-0.02, 0.0, -3.63], "Si49": [-2.71, -1.92, -1.82], "Si57": [-2.7, 1.91, -1.86], "Si75": [-2.69, 1.92, 1.88], "Si79": [-2.7, -1.92, 1.88], "Si60": [2.72, 1.93, -1.88], "Si50": [2.74, -1.89, -1.9], "Si67": [-0.02, 3.86, 0.03], "Si82": [2.74, -1.9, 1.95], "Si62": [-0.03, -3.87, 0.08], "Si76": [2.74, 1.96, 1.94], "Si48": [1.35, 1.91, -3.77]}}, "change of HSE06's formation energy in a cell of twice the area, eV": 0.14, "higher_forms_without_the_electronic_search": {"r²SCAN": [{"eV_higher": 0.04, "net_spin_moment_mu_B": 1}]}}, {"charge": "0", "formation_energy_eV": {"HSE06": 4.14, "HISS": 4.71, "r²SCAN": 3.98}, "in_HSE06": {"net_spin_moment_mu_B": 0, "atoms": [{"atom": "Si78", "bonds_angstrom": {"Si87": 2.353, "Si75": 2.371, "Si79": 2.535}, "bond_angles_degrees": [99.1, 99.6, 107.9], "iao_charge": 0.01, "iao_charge_in_the_clean_stack": 0.0}, {"atom": "Si68", "bonds_angstrom": {"Si76": 2.359, "Si67": 2.363, "Si60": 2.496}, "bond_angles_degrees": [98.4, 100.8, 107.1], "iao_charge": -0.01, "iao_charge_in_the_clean_stack": 0.0}, {"atom": "Si72", "bonds_angstrom": {"Si50": 2.345, "Si62": 2.356, "Si82": 2.471}, "bond_angles_degrees": [98.6, 100.5, 108.6], "iao_charge": -0.02, "iao_charge_in_the_clean_stack": 0.0}, {"atom": "Si55", "bonds_angstrom": {"Si49": 2.351, "Si39": 2.366, "Si57": 2.5}, "bond_angles_degrees": [100.5, 100.8, 108.5], "iao_charge": -0.03, "iao_charge_in_the_clean_stack": 0.0}], "distances_across_the_defect_angstrom": {"Si78–Si68": 2.84, "Si72–Si55": 2.99, "Si78–Si55": 3.52, "Si78–Si72": 3.55, "Si68–Si72": 3.58, "Si68–Si55": 3.6}, "largest_move_of_a_host_atom_angstrom": {"within 5 Å": 0.54, "beyond": 0.23}, "localised_orbitals": [{"eV": 0.97, "spin": "both", "filling": 0.0, "share_on_the_near_atoms": 0.63, "largest_shares": {"Si55": 0.13, "Si72": 0.12, "Si78": 0.08, "Si68": 0.06}}, {"eV": 1.1, "spin": "both", "filling": 0.0, "share_on_the_near_atoms": 0.63, "largest_shares": {"Si78": 0.13, "Si68": 0.12, "Si72": 0.08, "Si55": 0.06}}], "included_correction_for_periodic_images_eV": 0.0, "near_atoms_angstrom": {"Si78": [-1.01, 0.35, 1.72], "Si68": [1.03, 1.76, 0.32], "Si55": [-1.07, -0.31, -1.74], "Si72": [1.06, -1.77, -0.23], "Si60": [2.52, 1.76, -1.69], "Si79": [-2.5, -1.69, 1.81], "Si57": [-2.53, 1.71, -1.8], "Si82": [2.55, -1.78, 1.75], "Si87": [0.09, 0.13, 3.79], "Si39": [0.01, -0.12, -3.84], "Si50": [2.7, -1.97, -1.9], "Si49": [-2.68, -2.02, -1.89], "Si62": [-0.01, -3.86, 0.03], "Si67": [-0.02, 3.87, 0.09], "Si75": [-2.66, 2.04, 1.95], "Si76": [2.69, 1.99, 1.98], "Si48": [1.34, 1.82, -3.73]}}, "change of HSE06's formation energy in a cell of twice the area, eV": 0.06, "higher_forms_without_the_electronic_search": {"r²SCAN": [{"eV_higher": 0.05, "net_spin_moment_mu_B": 0}, {"eV_higher": 0.17, "net_spin_moment_mu_B": 0}]}}, {"charge": "−1", "formation_energy_eV": {"HSE06": 4.91, "HISS": 5.66, "r²SCAN": 4.48}, "in_HSE06": {"net_spin_moment_mu_B": 1, "atoms": [{"atom": "Si78", "bonds_angstrom": {"Si87": 2.38, "Si75": 2.399, "Si79": 2.55}, "bond_angles_degrees": [96.7, 97.3, 104.9], "iao_charge": 0.06, "iao_charge_in_the_clean_stack": 0.0}, {"atom": "Si68", "bonds_angstrom": {"Si67": 2.366, "Si76": 2.37, "Si60": 2.491}, "bond_angles_degrees": [97.6, 99.2, 106.9], "iao_charge": 0.01, "iao_charge_in_the_clean_stack": 0.0}, {"atom": "Si72", "bonds_angstrom": {"Si50": 2.344, "Si62": 2.348, "Si82": 2.381}, "bond_angles_degrees": [101.5, 104.4, 106.0], "iao_charge": -0.15, "iao_charge_in_the_clean_stack": 0.0}, {"atom": "Si55", "bonds_angstrom": {"Si49": 2.341, "Si39": 2.363, "Si57": 2.399}, "bond_angles_degrees": [102.8, 104.4, 105.3], "iao_charge": -0.17, "iao_charge_in_the_clean_stack": 0.0}], "distances_across_the_defect_angstrom": {"Si78–Si68": 2.72, "Si78–Si55": 3.38, "Si78–Si72": 3.4, "Si72–Si55": 3.41, "Si68–Si72": 3.54, "Si68–Si55": 3.56}, "largest_move_of_a_host_atom_angstrom": {"within 5 Å": 0.63, "beyond": 0.25}, "hirshfeld_spins": {"Si72": 0.24, "Si55": 0.21, "Si82": 0.05, "Si57": 0.05}, "hyperfine_couplings_MHz": [{"atom": "Si72", "isotope": "Si-29", "isotropic": -356.0, "principal_values": [-411.2, -329.9, -326.8]}, {"atom": "Si55", "isotope": "Si-29", "isotropic": -315.9, "principal_values": [-364.1, -293.4, -290.3]}, {"atom": "Si57", "isotope": "Si-29", "isotropic": -41.4, "principal_values": [-52.9, -36.7, -34.8]}, {"atom": "Si82", "isotope": "Si-29", "isotropic": -34.5, "principal_values": [-46.0, -29.7, -27.9]}], "localised_orbitals": [{"eV": 0.12, "spin": "up", "filling": 1.0, "share_on_the_near_atoms": 0.57, "largest_shares": {"Si55": 0.14, "Si68": 0.08, "Si72": 0.07, "Si78": 0.04}}, {"eV": 0.34, "spin": "down", "filling": 1.0, "share_on_the_near_atoms": 0.65, "largest_shares": {"Si55": 0.16, "Si72": 0.11, "Si68": 0.08, "Si78": 0.04}}, {"eV": 0.6, "spin": "up", "filling": 1.0, "share_on_the_near_atoms": 0.61, "largest_shares": {"Si72": 0.18, "Si55": 0.17, "Si82": 0.05, "Si57": 0.05}}, {"eV": 1.29, "spin": "down", "filling": 0.0, "share_on_the_near_atoms": 0.64, "largest_shares": {"Si55": 0.15, "Si72": 0.15, "Si78": 0.06, "Si57": 0.04}}, {"eV": 1.38, "spin": "up", "filling": 0.0, "share_on_the_near_atoms": 0.61, "largest_shares": {"Si78": 0.17, "Si68": 0.14, "Si79": 0.08, "Si60": 0.05}}, {"eV": 1.43, "spin": "down", "filling": 0.0, "share_on_the_near_atoms": 0.6, "largest_shares": {"Si78": 0.14, "Si68": 0.11, "Si79": 0.07, "Si72": 0.06}}], "included_correction_for_periodic_images_eV": 0.03, "near_atoms_angstrom": {"Si78": [-0.93, 0.31, 1.59], "Si68": [1.01, 1.72, 0.32], "Si55": [-1.23, -0.12, -1.74], "Si72": [1.19, -1.8, -0.03], "Si60": [2.5, 1.76, -1.68], "Si79": [-2.47, -1.71, 1.78], "Si57": [-2.65, 1.8, -1.89], "Si87": [0.11, 0.09, 3.72], "Si82": [2.67, -1.88, 1.82], "Si50": [2.68, -1.97, -1.83], "Si75": [-2.62, 1.99, 1.9], "Si39": [-0.06, -0.07, -3.79], "Si49": [-2.7, -1.94, -1.91], "Si67": [-0.01, 3.84, 0.07], "Si62": [0.04, -3.85, 0.05], "Si76": [2.7, 1.96, 1.96], "Si48": [1.3, 1.84, -3.72]}}, "change of HSE06's formation energy in a cell of twice the area, eV": 0.02, "higher_forms_without_the_electronic_search": {"r²SCAN": [{"eV_higher": 0.04, "net_spin_moment_mu_B": 1}, {"eV_higher": 0.09, "net_spin_moment_mu_B": 1}, {"eV_higher": 0.14, "net_spin_moment_mu_B": 1}]}}, {"charge": "−2", "formation_energy_eV": {"HSE06": 5.74, "HISS": 6.84, "r²SCAN": 5.14}, "in_HSE06": {"net_spin_moment_mu_B": 0, "atoms": [{"atom": "Si78", "bonds_angstrom": {"Si87": 2.583, "Si68": 2.596, "Si72": 2.617}, "bond_angles_degrees": [85.5, 95.1, 95.7], "iao_charge": 0.11, "iao_charge_in_the_clean_stack": 0.0}, {"atom": "Si68", "bonds_angstrom": {"Si76": 2.354, "Si67": 2.356, "Si60": 2.411, "Si78": 2.596}, "bond_angles_degrees": [100.0, 101.0, 107.2, 107.2, 108.0, 131.8], "iao_charge": -0.09, "iao_charge_in_the_clean_stack": 0.0}, {"atom": "Si72", "bonds_angstrom": {"Si82": 2.348, "Si62": 2.358, "Si50": 2.418, "Si78": 2.617}, "bond_angles_degrees": [99.2, 101.7, 106.8, 107.6, 107.9, 131.5], "iao_charge": -0.08, "iao_charge_in_the_clean_stack": 0.0}, {"atom": "Si55", "bonds_angstrom": {"Si49": 2.354, "Si57": 2.356, "Si39": 2.42}, "bond_angles_degrees": [100.9, 101.8, 107.5], "iao_charge": -0.13, "iao_charge_in_the_clean_stack": 0.0}, {"atom": "Si79", "bonds_angstrom": {"Si71": 2.356, "Si77": 2.365, "Si85": 2.407}, "bond_angles_degrees": [98.1, 100.3, 108.7], "iao_charge": -0.13, "iao_charge_in_the_clean_stack": 0.0}], "distances_across_the_defect_angstrom": {"Si78–Si68": 2.6, "Si78–Si72": 2.62, "Si78–Si55": 2.7, "Si68–Si72": 3.54, "Si72–Si55": 3.57, "Si68–Si55": 3.57}, "new_bonds_angstrom": {"Si68–Si78": 2.6, "Si72–Si78": 2.62}, "broken_bonds_angstrom": {"Si78–Si79": 2.7}, "largest_move_of_a_host_atom_angstrom": {"within 5 Å": 1.19, "beyond": 0.26}, "localised_orbitals": [{"eV": 0.6, "spin": "both", "filling": 1.0, "share_on_the_near_atoms": 0.63, "largest_shares": {"Si79": 0.15, "Si68": 0.13, "Si55": 0.08, "Si87": 0.07}}, {"eV": 0.77, "spin": "both", "filling": 1.0, "share_on_the_near_atoms": 0.55, "largest_shares": {"Si75": 0.1, "Si72": 0.1, "Si55": 0.08, "Si87": 0.06}}, {"eV": 1.78, "spin": "both", "filling": 0.0, "share_on_the_near_atoms": 0.5, "largest_shares": {"Si78": 0.11, "Si75": 0.06, "Si72": 0.05, "Si79": 0.05}}], "included_correction_for_periodic_images_eV": 0.11, "near_atoms_angstrom": {"Si78": [-0.62, 0.03, 1.0], "Si72": [1.13, -1.75, 0.23], "Si55": [-1.38, 0.01, -1.59], "Si68": [1.13, 1.78, 0.22], "Si87": [0.11, 0.02, 3.48], "Si75": [-2.46, 1.78, 1.76], "Si79": [-2.47, -1.77, 1.78], "Si50": [2.57, -1.85, -1.71], "Si60": [2.57, 1.87, -1.71], "Si39": [-0.11, 0.0, -3.64], "Si49": [-2.74, -1.9, -1.86], "Si62": [0.03, -3.84, 0.11], "Si57": [-2.75, 1.9, -1.92], "Si67": [0.02, 3.86, 0.06], "Si82": [2.75, -1.94, 1.92], "Si76": [2.74, 1.96, 1.93], "Si48": [1.29, 1.9, -3.7], "Si71": [-4.07, -1.94, 0.05], "Si77": [-1.36, -3.85, 1.99], "Si85": [-3.98, -1.89, 3.65]}}, "change of HSE06's formation energy in a cell of twice the area, eV": 0.06, "higher_forms_without_the_electronic_search": {"HSE06": [{"eV_higher": 0.07, "net_spin_moment_mu_B": 0, "new_bonds_angstrom": {"Si55–Si78": 2.59}, "broken_bonds_angstrom": {"Si39–Si55": 2.73}}], "r²SCAN": [{"eV_higher": 0.07, "net_spin_moment_mu_B": 0, "new_bonds_angstrom": {"Si55–Si78": 2.6}, "broken_bonds_angstrom": {"Si39–Si55": 2.76}}, {"eV_higher": 0.2, "net_spin_moment_mu_B": 0, "new_bonds_angstrom": {"Si72–Si78": 2.63}, "broken_bonds_angstrom": {"Si62–Si72": 2.75}}, {"eV_higher": 0.3, "net_spin_moment_mu_B": 0, "broken_bonds_angstrom": {"Si67–Si68": 2.68, "Si68–Si76": 2.67}}]}}], "HSE06's levels beyond that range, without the electronic search, eV": {"−2/−3": 1.66, "−2/−4": 1.75}, "charges_tried_and_not_held": {"r²SCAN": {"+4": "a hole lay in the stack's own filled states, wholly or in part", "+3": "a hole lay in the stack's own filled states, wholly or in part"}}, "agreement_of_the_functionals": {"formation_energies_of_one_sign": "5 of 5"}, "run_times": ["r²SCAN relaxation in our DFT code (235 atoms): 43 s on 16 vCPUs (AMD EPYC).", "search of the defect's forms with the learned potential PET-MAD, 2 runs (234 atoms): 251 to 367 s each on 16 vCPUs (AMD EPYC, Intel Xeon).", "r²SCAN single point with a search for lower states in our DFT code (235 atoms): 89 s on 16 vCPUs (AMD EPYC).", "r²SCAN rough single points on the proposed forms in our DFT code, 8 runs (234 atoms): 86 to 153 s each on 16 vCPUs (AMD EPYC 9755, Intel Xeon 6975P-C, Intel Xeon Platinum 8488C).", "r²SCAN relaxation in our DFT code, 78 runs (234 atoms): 10 to 27 s each on one H100.", "relaxations with a learned potential, and not DFT, 14 runs (234 atoms): 5 to 15 s each on one shared H100.", "r²SCAN single point with a search for lower states in our DFT code, 7 runs (234 atoms): 11 to 14 s each on one H100.", "HSE06 relaxation in our DFT code (235 atoms): 224 s on 16 vCPUs (AMD EPYC).", "HSE06 single point with a search for lower states in our DFT code (235 atoms): 28 s on one H200.", "HSE06 relaxation in our DFT code, 16 runs (234 to 469 atoms): 13 to 54 s each on one H100.", "HSE06 single point with a search for lower states in our DFT code, 13 runs (234 atoms): 29 to 106 s each on one H100.", "HISS single point with a search for lower states in our DFT code, 6 runs (234 to 235 atoms): 45 to 48 s each on one H100.", "TASK single point with a search for lower states in our DFT code, 5 runs (234 atoms): 11 to 14 s each on one H100.", "TASK single point with a search for lower states in our DFT code (235 atoms): 95 s on 16 vCPUs (AMD EPYC).", "HSE06 relaxation in our DFT code (470 atoms): 34 s on one H200."]}